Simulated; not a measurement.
{"formula": "FeSO4·2H2O", "space_group": "Pccn", "property": "effective masses", "method": {"name": "r²SCAN+U without spin–orbit coupling or phonons, as the bare bands' conductivity masses, averaged over each edge's carriers at 300 K", "program": "The DFT code and BoltzTraP2 26.3.1"}, "notes": ["A carrier's mass is the harmonic mean over directions.", "The distance to the next band is the least at one k-point, among the states within 0.1 eV of the edge.", "The moments are held in their order, which a real crystal may have lost at 300 K. Another order, even of nearly the same energy, can halve or double a heavy mass.", "Values are capped at 50 mₑ. A heavier mass is only rough, and the interpolation's noise can make it far too light.", "These masses can depend strongly on the U, and with the same U two codes differed by a quarter in one of our tests. Real carriers in such a crystal may hop as small polarons, which are left out.", "The remaining notes are on the crystal's structure and ground state.", "In our tests on oxides, the gap in r²SCAN with a U missed measured ones by 0.5 eV on average, and was about as often too wide as too narrow.", "r²SCAN+U can choose the wrong magnetic order, or give one to a crystal that really has none."], "caution": "Some of these results are doubtful; see the notes after them.", "values": {"electron_mass_mₑ": "over 50", "electron_masses_by_direction_mₑ": {"along c": "over 50", "along a": "over 50", "along b": "over 50"}, "electron_density_of_states_mass_mₑ": 23, "effective_density_of_conduction_states_at_300_K_per_cm3": 2.7e+21, "conduction_bottom_at": "Γ", "distance_to_the_next_conduction_band_of_its_spin_eV": 0.0, "hole_mass_mₑ": "over 50", "hole_masses_by_direction_mₑ": {"along c": "over 50", "along a": "over 50", "along b": "over 50"}, "hole_density_of_states_mass_mₑ": 34, "effective_density_of_valence_states_at_300_K_per_cm3": 5e+21, "valence_top_at": "Γ", "distance_to_the_next_valence_band_of_its_spin_eV": 0.0}, "structure": {"cell": {"a": 5.879, "b": 8.548, "c": 8.866}, "sites": [["Fe", "4a", 0, 0, 0], ["H", "8e", 0.0865, 0.6467, 0.0028], ["H", "8e", 0.1358, 0.5937, 0.1699], ["S", "4c", 0.25, 0.25, 0.2318], ["O", "8e", 0.0508, 0.2071, 0.1359], ["O", "8e", 0.1896, 0.1137, 0.8251], ["O", "8e", 0.1894, 0.5879, 0.0671]], "relaxed_in": "r²SCAN+U (U = 2.5 eV on Fe)", "starting_structure": "a calculated one from the Materials Cloud three-dimensional crystals database, as copied in the data set Massive Atomic Diversity"}, "ground_state": {"method": "r²SCAN+U", "program": "dft", "energy_above_hull_meV_per_atom": 21, "magnetic_order": "antiferromagnetic"}, "notes_on_the_results": {"notes": ["Electrons, whose edge lies at Γ: 69 mₑ along c, 91 along a and 810 along b, with a harmonic mean of 110. Their density-of-states mass, with all bands and valleys, is 22.6 mₑ. At the edge's own wavevector, the next band of its spin lies 0.04 eV higher. Among the states within 0.1 eV of the edge, that vertical distance falls to zero.", "Holes, whose edge lies at Γ: 290 mₑ along c, 500 along a and 550 along b, with a harmonic mean of 410. Their density-of-states mass, with all bands and valleys, is 34.0 mₑ. At the edge's own wavevector, the next band of its spin lies 0.02 eV lower. Among the states within 0.1 eV of the edge, that vertical distance falls to zero."], "on_the_method": {"known_error": "We have no test on magnets or on bands as narrow as its electrons' and holes', whose masses depend strongly on the functional and the U, and whose real carriers often hop as small polarons."}}, "run_times": {"this_property": ["r²SCAN+U single point with band energies, 4 runs (48 atoms, 90 k-points, spin-polarised): from 46 s (bands at 46 k-points) to 1.9 min (bands at 320 k-points) on 16 vCPUs (AMD EPYC), summing to 5.3 min.", "BoltzTraP2, band interpolation and Boltzmann transport (48 atoms, 12 bands, 58 irreducible k-points): 4 s on 4 vCPUs (Intel Xeon).", "Together these used 86 vCPU-minutes."]}}